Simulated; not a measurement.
{"fragment": "IrF3", "formula": "IrF3", "face": "Ir(211)", "about": "Part of a network of reactions for the thermal atomic layer deposition of Ir on itself. The slab was cut from the crystal at rev-vdW-DF2's lattice (a = 3.859 Å), and is 8.5 Å thick, with its lowest 50% of atoms held. It has (111) terraces three atoms wide, between (100) steps. In rev-vdW-DF2's tests of this slab with Cl, CO and an adatom, a finer k-mesh than the energies' moved an energy of adsorption by up to 0.008 eV (0.4%), a wider cell (where the site was the same) by 0.009 eV (0.5%), and more held layers by 0.02 eV (1.2%), where the percentages are of those energies' mean size.", "method": "Plane-wave PAW DFT. rev-vdW-DF2 made the structures and vibrations, from starts that learned potentials proposed, and r²SCAN+rVV10, optB88-vdW and RPBE are single points on those structures. optB88-vdW is close kin to rev-vdW-DF2, so their agreement shows little, and RPBE has no dispersion, so it binds large fragments too weakly. A star marks what is adsorbed. Each fragment is alone in its cell on a clean face, where a film that grows is crowded and rough. Energies are electronic, with no zero-point energy unless they say so. The slab is Ir72, with its lowest 36 atoms held, in a cell of 1.09 nm² by 25 Å, with a dipole correction. Its k-mesh is 2×2 shifted for structures and 3×3 shifted for energies, which are extrapolated from a Gaussian smearing of 0.2 eV. Each energy had a search for lower electronic states. rev-vdW-DF2's also tested for a magnet, and the other methods have spin only where it found one. Free molecules and solids were relaxed in rev-vdW-DF2 too, in cells and meshes of their own, and each method has one cutoff for them and the slab. Atoms count as bonded within 1.22 times the sum of their covalent radii plus 0.1 Å, and hollows of different stacking aren't told apart. Wavenumbers are with the slab held still, so by the reduced mass the stretch of a bond to one of its atoms is too low, by up to about half where that atom is much the lighter.", "search": "The learned potential PET-MAD relaxed 112 starts, which were made by docking it at random sites. It then tried 64 changes to the lowest. Another learned potential relaxed 144 more starts. DFT relaxed 5 of the proposed structures.", "known_errors": ["Against 9 binding energies of H, O and small molecules on Ru, Rh and Ir, derived from measurements, the mean absolute error was 0.33 eV (29% of the mean size) in rev-vdW-DF2, 0.49 (43%) in r²SCAN+rVV10, 0.33 (29%) in optB88-vdW and 0.29 (25%) in RPBE. In rev-vdW-DF2, all of them were too strong. RPBE's error is mostly that of NH₃ and two alkanes, which it binds too weakly or not at all. In rev-vdW-DF2, 7 differences between them of over 0.2 eV (0.61 on average) were 25% off, and 100% had the right sign. So rev-vdW-DF2 missed our pass mark (0.2 eV and 25%, with differences under 50% off and 85% right in sign). Trends between faces are barely tested. No measured case had a halogen, a precursor or a large ligand, or was on Mo or a compound.", "In all 26 whole reactions that were checked against tabulated enthalpies (of metal halides, carbonyls and RuO₄), all four methods put the way from the gaseous precursor to the film too far uphill, by a mean 1.6 to 1.9 eV a molecule (47% to 57% of the mean size). Their spread doesn't show this error, and how it's shared among the steps is unknown.", "A random 75 early fragments were searched again, about three times as hard and from another seed. In rev-vdW-DF2 that found a state over 0.1 eV lower (3% of a mean formation energy) in 6 of them, by at most 0.8 eV. The larger ones among them had had about 50 to 65 starts on PET-MAD, where later ones have 112."], "first_starts_that_became_something_else_on_PET-MAD": {"IrF2* + F*": 22, "IrF* + 2 F*": 11}, "adsorption_energy_eV": {"reaction": "IrF3(g) → IrF3*", "unpaired_electrons_in_the_gas": 2, "rev-vdW-DF2": -4.56, "r²SCAN+rVV10": -4.89, "optB88-vdW": -4.5, "RPBE": -3.16, "range": "1.73 eV, 40% of their mean size (0.39 eV without RPBE)", "signs": "agree"}, "formation_energy_eV": {"reaction": "Ir(solid) + 3 HF(g) → IrF3* + 1.5 H2(g)", "rev-vdW-DF2": 0.98, "r²SCAN+rVV10": 0.6, "optB88-vdW": 0.72, "RPBE": 1.76, "range": "1.16 eV, 114% of their mean size (0.38 eV without RPBE)", "signs": "agree"}, "desorption": {"about": "Whole, by detailed balance with an ideal gas, assuming that every collision sticks with no barrier, on 15 sites a nm². It may react sooner. The adsorbate's atoms vibrate harmonically on a rigid slab, with imaginary modes and those under 50 cm⁻¹ raised to that, which understates the entropy of what is loosely bound.", "°C": [200, 300, 400], "rev-vdW-DF2_zero_point_change_on_adsorbing_eV": 0.03, "free_energy_of_adsorption_at_10_Pa_eV": {"rev-vdW-DF2": [-3.13, -2.84, -2.56], "r²SCAN+rVV10": [-3.45, -3.17, -2.88], "optB88-vdW": [-3.07, -2.78, -2.5], "RPBE": [-1.73, -1.44, -1.16]}, "log10_rate_constant_per_s": {"rev-vdW-DF2": [-29.6, -21.3, -15.5], "r²SCAN+rVV10": [-33.1, -24.2, -18.0], "optB88-vdW": [-29.0, -20.8, -15.1], "RPBE": [-14.7, -9.0, -5.1], "range": [18.4, 15.2, 12.9], "range_without_RPBE": [4.1, 3.4, 2.9]}}, "in_rev-vdW-DF2": {"bonded": "Ir to 4 Ir; F to 1 Ir (×2)", "bonds_to_the_slab_Å": {"Ir1–Ir(s)": [2.63, 2.73, 2.75, 2.94], "F2–Ir(s)": [2.24], "F3–Ir(s)": [2.12]}, "own_bonds_Å": {"Ir1–F2": 2.03, "Ir1–F3": 2.05, "Ir1–F4": 1.9}, "bader_charge_e": -0.73, "bader_charges_e": {"Ir1": 0.93, "F2": -0.57, "F3": -0.57, "F4": -0.52}, "work_function_eV": {"clean": 5.53, "with_it": 6.16}, "d_band_centre_of_the_bonded_atoms_when_clean_eV": -2.13, "largest_move_of_a_slab_atom_Å": 0.08, "wavenumbers_cm-1": "51 64 75 122 131 175 208 322 350 396 402 587", "poses_and_their_eV_above_it_on_the_structures_mesh": [["Ir to 4 Ir; F to 1 Ir (×2)", 0.0], ["Ir to 3 Ir; F to 1 Ir (×2)", 0.11], ["Ir to 3 Ir; F to 1 Ir (×2)", 0.22]], "structure_Å": "Ir1 0.00 0.00 1.01; F2 -0.73 1.89 1.18; F3 0.69 -1.85 1.57; F4 -0.24 0.09 2.89; Ir(s) -0.83 0.52 -1.43; Ir(s) 1.29 -1.19 -1.34; Ir(s) 1.65 1.36 -0.68; Ir(s) -2.25 -1.23 0.02; Ir(s) -0.47 3.08 -0.70; Ir(s) -0.16 -3.05 0.05"}, "doubts": ["Some of these results are doubtful; see the notes after them."], "notes_on_the_results": {"doubts": ["In DFT 2 of its 5 starts didn't stay whole, and the lowest of those became IrF* + 2 F*, so this minimum may be a high and short-lived one, whose energy is no guide to how strongly the face binds it."]}, "run_times": ["a search for a fragment's poses with the learned potential PET-MAD (76 atoms): 649 s on 16 vCPUs (AMD EPYC).", "relaxations with a learned potential, and not DFT (76 atoms): 39 s on one shared H100.", "rev-vdW-DF2 relaxation of a slab, 6 runs (72 to 76 atoms): 37 to 316 s each on 16 vCPUs (AMD EPYC, Intel Xeon).", "rev-vdW-DF2 single point on a slab, with a search for lower electronic states, 3 runs (72 to 76 atoms): 23 to 339 s each on 16 vCPUs (AMD EPYC).", "r²SCAN+rVV10 single point on a slab, with a search for lower electronic states, 2 runs (72 to 76 atoms): 120 to 387 s each on 16 vCPUs (AMD EPYC, Intel Xeon).", "optB88-vdW single point on a slab, with a search for lower electronic states, 2 runs (72 to 76 atoms): 48 to 61 s each on 16 vCPUs (AMD EPYC).", "RPBE single point on a slab, with a search for lower electronic states, 2 runs (72 to 76 atoms): 37 to 64 s each on 16 vCPUs (AMD EPYC).", "rev-vdW-DF2 force constants of an adsorbate by finite differences in the DFT code (76 atoms): 1,144 s on 16 vCPUs (Intel Xeon)."]}